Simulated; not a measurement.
{"formula": "Tl3Ge2Cl7", "space_group": "I4/mmm", "property": "refractive index and optical absorption", "method": {"name": "r²SCAN+rVV10 by independent particles, moved to HSE06's gap, without excitons, local fields, phonons or spin–orbit coupling", "program": "dft", "known_error": "In our tests on 54 crystals with direct gaps over 1.2 eV, it missed the refractive index measured below the gap by 3% on average, while Abbe numbers were about a quarter too high, and absorption near the edge was often only half the measured."}, "notes": ["If p, d or f levels of Tl form a band edge, spin–orbit coupling mixes them, which can shrink the spread between polarisations.", "The onsets share the error of HSE06's gap. In our tests on 150 semiconductors to which it gave 1 to 4 eV, HSE06 missed the measured gap by 0.3 eV on average, and was up to about 1 eV too narrow in ionic ones.", "If this is a halide perovskite, its gap with the coupling is far too narrow: in our tests by 0.5 eV with germanium, and in static cubic cells by 1.1 to 2.1 with tin and 1.5 with lead.", "Coordinates of k are in the reciprocal axes of the conventional cell.", "The remaining notes are on the crystal's structure and ground state.", "Without spin–orbit coupling, the gap in r²SCAN+rVV10 of a halide of Tl or Pb is typically about 10% too narrow."], "caution": "Some of these results are doubtful; see the notes after them.", "structure": {"cell": {"a": 5.144, "c": 25.9}, "sites": [["Tl", "2a", 0, 0, 0], ["Tl", "4e", 0, 0, 0.1814], ["Ge", "4e", 0, 0, 0.3984], ["Cl", "2b", 0, 0, 0.5], ["Cl", "4e", 0, 0, 0.2989], ["Cl", "8g", 0, 0.5, 0.0974]], "relaxed_in": "r²SCAN+rVV10", "starting_structure": "a calculated one from the Alexandria database"}, "values": {"refractive_index_at_long_wavelengths": 2.38, "electronic_permittivity": 5.65, "refractive_index_at_589_nm": 2.55, "refractive_index_at_589_nm_by_polarisation": {"across c": 2.59, "along c": 2.49}, "birefringence_at_long_wavelengths": 0.122, "birefringence_at_589_nm": 0.104, "abbe_number": null, "onset_of_direct_absorption_at_1_per_μm_eV": 1.71, "onset_above_band_gap_eV": 0.0, "onset_of_direct_absorption_at_10_per_μm_eV": 2.47, "direct_absorption_at_589_nm_per_μm": 6.2, "efficiency_of_an_ideal_solar_cell_0.5_μm_thick_by_direct_absorption_percent": 28.7}, "ground_state": {"method": "r²SCAN+rVV10", "program": "dft", "energy_above_hull_meV_per_atom": 61, "magnetic_order": "none"}, "notes_on_the_results": {"notes": ["Every transition is moved up by 0.44 eV, which makes the least direct gap 1.71 eV, as in HSE06. That is also its band gap, to within 0.02 eV.", "The transition across r²SCAN+rVV10's least direct gap, at the zone-boundary point k = (0.5, 0.5, 0), is allowed: its Kane energy 2|p|²/m is 7.72 eV, as a mean over polarisations (12 across c and 0.00 along c). That is summed over the 2 transitions within about 0.03 eV of the lowest.", "Some polarisation reaches 1 per μm at 1.71 eV, and at 2.46 eV all of them do, a spread of 0.76 eV. By axis, it is first reached at 1.71 eV across c and 2.46 eV along c.", "Up to 9 eV, the mean ε₂, smoothed by 0.1 eV, has peaks of 1.7 at 1.9 eV, 4.0 at 3.4 eV, 4.3 at 4.4 eV and 7.6 at 6.7 eV.", "Light of 589 nm lies above the direct gap, so the index there is the real part of a complex one, which we haven't tested and which can change fast with the wavelength. The mean index rises by 0.0811 from 656 to 486 nm, for an Abbe number of 19.1, which doesn't count, since the crystal absorbs at or near those wavelengths.", "Sunlight (AM1.5G) offers 22.4 mA/cm² above the band gap of 1.70 eV, of which a film 500 nm thick on a mirror, with no reflection at its front, absorbs 22.2. With only the radiative loss of a perfect absorber with that gap, a film's efficiency would be 28.7%.", "Spin–orbit coupling, which is left out, narrows the least direct gap by 0.08 eV, and may move the onsets by as much."]}, "run_times": {"this_property": ["HSE06 single point with band energies (12 atoms, 64 k-points, bands at 1 k-point): 46 s on 16 vCPUs (Intel Xeon).", "r²SCAN+rVV10 single point with independent-particle optics (12 atoms, 64 k-points, 119 bands, k·p interpolation between the k-points): 36 s on 4 vCPUs (Intel Xeon).", "r²SCAN+rVV10 single point with independent-particle optics (12 atoms, 64 k-points, 1 k-point for the optics, 20 empty bands): 19 s on 4 vCPUs (AMD EPYC).", "Together these used 16 vCPU-minutes."]}}